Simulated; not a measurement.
{"formula": "HfTi3O8", "space_group": "P-1", "property": "core-level binding energy in X-ray photoemission", "of": {"line": "O 1s"}, "method": {"name": "HSE06 without the valence electrons' spin–orbit coupling, with a core electron taken out of one atom in a supercell of 96 atoms, and the valence electrons relaxed (ΔSCF)", "program": "dft", "known_error": "In our tests without moments, this calculation in HSE06 missed 25 measured lines of B to Ti by 0.45 eV on average, mostly on the low side."}, "notes": ["The hole leaves the supercell charged. The DFT code adds 0.34 eV for its periodic images, with the electrons' permittivity of 5.8 to 6.5 that it gives in r²SCAN.", "Counted from the valence band's top, an energy tells as much of that top as of the atom's charge, and a spectrum that is counted from the Fermi level would lie higher.", "The sites of O are numbered as the structure lists them, and a value without a site is the mean over its atoms.", "The energies are the calculation's own, with no measured line to set their scale. In the supercell, the DFT code's search for a lower state of the electrons was off. Satellites, vibrations and surfaces are left out.", "The remaining notes are on the crystal's structure and ground state.", "The gap in r²SCAN is typically 20 to 30% too narrow, by our tests."], "structure": {"cell": {"a": 4.891, "b": 5.16, "c": 9.853, "alpha": 91.16, "beta": 90.99, "gamma": 99.23}, "sites": [["Hf", "2i", 0.2148, 0.2923, 0.228], ["Ti", "2i", 0.2172, 0.2761, 0.7245], ["Ti", "2i", 0.2349, 0.7904, 0.5234], ["Ti", "2i", 0.2372, 0.7901, 0.0265], ["O", "2i", 0.0377, 0.0412, 0.3764], ["O", "2i", 0.0461, 0.0427, 0.8702], ["O", "2i", 0.0598, 0.5562, 0.3781], ["O", "2i", 0.0687, 0.5327, 0.881], ["O", "2i", 0.4231, 0.6312, 0.6524], ["O", "2i", 0.4411, 0.1368, 0.5934], ["O", "2i", 0.4409, 0.6567, 0.1605], ["O", "2i", 0.4441, 0.1448, 0.0863]], "relaxed_in": "r²SCAN", "starting_structure": "an ordered model of a disordered alloy, made by putting other elements into a structure from the Materials Project or the Crystallography Open Database and relaxing it with the learned potential PET-OMat"}, "values": {"binding_energy_from_the_valence_band_top_eV": 526.52, "binding_energy_from_the_valence_band_top_by_site_eV": {"O1": 526.75, "O2": 526.63, "O3": 526.71, "O4": 526.45, "O5": 526.47, "O6": 526.42, "O7": 526.46, "O8": 526.24}, "counted_from": "the valence band's top"}, "ground_state": {"method": "r²SCAN", "program": "dft", "energy_above_hull_meV_per_atom": 50, "magnetic_order": "none"}, "notes_on_the_results": {"notes": ["The same calculation in plain r²SCAN gives a mean of 527.85 eV. Part of that difference is the core's own, and alike in all of the element's crystals."]}, "run_times": {"this_property": ["HSE06 single point (24 atoms, 32 k-points): 39 s on 16 vCPUs (AMD EPYC).", "r²SCAN DFPT permittivity and Born charges with their ground state (24 atoms, 80 k-points, further k-points of its own for the field's response): 34 s on 16 vCPUs (AMD EPYC).", "pydefect, image-charge correction: 1 s on 4 vCPUs (Intel Xeon).", "HSE06 ΔSCF core-level binding energy from a ground state and a spin-polarised core-hole run, 8 runs (96 atoms, 8 k-points): 85 min to 1.8 h each on 32 vCPUs (AMD EPYC), summing to 13 h.", "r²SCAN single point (24 atoms, 32 k-points): 18 s on 4 vCPUs (AMD EPYC).", "r²SCAN ΔSCF core-level binding energy from a ground state and a spin-polarised core-hole run, 8 runs (96 atoms, 8 k-points): 2.9 to 4.2 min each on 16 vCPUs (AMD EPYC), summing to 30 min.", "Together these used 414 vCPU-hours."]}}